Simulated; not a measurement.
{"formula": "UPdIn", "space_group": "P-62m", "property": "magnetic ground state among collinear orders", "method": {"name": "r²SCAN", "program": "dft", "known_error": "On compounds of Ce, Yb and the actinides in our tests, it told rightly whether a magnet has a net moment or is an antiferromagnet in 29 of 41, and gave moments to 30 of 43 that have no magnetic order."}, "notes": ["The moments are spins alone, and a site's is that within a sphere whose radius is about 0.4 of its atom's shortest bond.", "A label such as Pd1 counts that element's sites, in the structure's order.", "The values with spin–orbit coupling rest on a further run, with no atom moved and the spins started along c. All the others leave it out.", "A partly filled 5f shell has several states in r²SCAN, and a calculation can end in one that is up to 0.1 eV per atom above the lowest, with another gap and another ranking of the magnetic orders. In our tests, r²SCAN's volumes for metals with moments on uranium ran from 4% too small to 7% too large.", "The moments on uranium are the spins alone, without the orbital moment, which opposes the spin and is usually as large or larger. The real moments on uranium, and their order, may be quite different, and in many such metals they vanish.", "The fillings of the 5f orbitals in these states weren't compared, so some of the difference between them may not be a coupling of the spins.", "DFT can miss strong correlation in the 5f bands of uranium, so the real states at the Fermi level may be quite different.", "r²SCAN can give a metal moments that are too large, or that the real one lacks, and can choose the wrong order."], "caution": "Some of these results are doubtful; see the notes after them.", "structure": {"cell": {"a": 7.533, "c": 4.12}, "sites": [["U", "3f", 0.4169, 0, 0], ["Pd", "1a", 0, 0, 0], ["Pd", "2d", "1/3", "2/3", 0.5], ["In", "3g", 0.7515, 0, 0.5]], "relaxed_in": "r²SCAN", "starting_structure": "a calculated one from the Materials Project"}, "values": {"magnetic_order": "antiferromagnetic", "kind_of_order_is_decided_in_this_method": true, "net_moment_μB_per_formula_unit": 0.0, "site_moments_μB": {"U": [2.51, -2.51], "Pd1": [0.05, -0.05]}, "with_spin_orbit": {"sizes_of_spin_moments_μB": {"U": 2.32}}, "without_it_on_the_same_k_points": {"sizes_of_spin_moments_μB": {"U": 2.51}}, "list_of_orders": [{"order": "the ground state's order (spins opposed in 2/3 of the U–U pairs at 3.91 Å, all at 4.14 Å and none at 5.43 Å)", "energy_meV_per_magnetic_atom": -29}, {"order": "spins opposed in 2/3 of the U–U pairs at 3.91 Å, all at 4.14 Å and 2/3 at 5.43 Å", "energy_meV_per_magnetic_atom": -17.3}, {"order": "spins opposed in 1/3 of the U–U pairs at 3.91 Å, all at 4.14 Å and 2/3 at 5.43 Å", "energy_meV_per_magnetic_atom": -13.4}, {"order": "parallel spins", "energy_meV_per_magnetic_atom": 0}]}, "measured": ["The measured ordered moment of its U atoms is 1.5 μB, at a low temperature (quoted by Raj et al., Physical Review B, 2002). In U the orbital moment opposes the spin and is often the larger, so the measured moment can't be compared with a calculated spin, and any nearness of the two is chance. The order that was measured isn't listed here, so this moment says nothing for or against the calculated order.", "An ordered moment that is measured by neutrons includes the orbital part, and in an antiferromagnet is lowered by zero-point fluctuations of the spins, while a calculated one is the spin within a sphere.", "Measured: saturation moment per atom 0.05 μB (Fe2P type, polycrystal, 4.2 K, spontaneous moment)."], "ground_state": {"method": "r²SCAN", "program": "dft", "energy_above_hull_meV_per_atom": 0}, "notes_on_the_results": {"notes": ["By their coarse meshes of k-points, the list's energies can be several meV off.", "Spins are opposed in 2/3 of the U–U pairs at 3.92 Å and in all at 4.12 Å.", "This is the lowest state found from nine collinear starts. The list's distances and energies, per U, are from rougher runs with fewer k-points, on the structure relaxed from parallel spins. With the two compared states relaxed and with the full k-points, this state lies 28 meV per U below parallel spins. The list leaves out further states, from +0.3 up.", "In its magnetic order, a distortion shifts atoms by up to 0.01 Å, which is averaged out in the structure that is given.", "Spin–orbit coupling takes the ground state's density of states at the Fermi level from 0.73 to 0.88 per eV per atom. So large a change may come from a sharp peak, and is then unreliable."]}}